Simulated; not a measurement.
{"material": "amorphous Ta₀.₈Mg₀.₂O₁.₃₄N₀.₅₇ on GaN", "family": "amorphous insulators on GaN and silicon carbide", "design": {"channel": "GaN", "host": "Ta", "guest": "Mg", "share": 0.2, "nitrogen": 0.3}, "what": "one cell of amorphous Ta₀.₈Mg₀.₂O₁.₃₄N₀.₅₇", "formula": "Mg7Ta28N20O47", "method": "Quenched from the melt with the learned potential PET-MAD, which also gave the vibrations, and relaxed with its cell in r²SCAN (our DFT code). The gap with vibrations is from one snapshot, so its difference from the gap at rest is noisy. A gap is at Γ. It passes over one filled level for every 20 anions, and up to as many empty ones that are spread over fewer than ten atoms. The optical permittivity is from r²SCAN in VASP.", "check_against_measurements": {"summary": "Barriers for holes were compared with 18 photoemission values from three groups, mostly of simple oxides on GaN. A change of insulator within one group's values was 0.63 eV off, against 1.03 eV for predicting no change, but among the metal oxides alone it was hardly better than predicting no change. Barriers for electrons failed the same check (1.6 eV off, no better than no change), and oxynitrides, the interface's own dipole and the other properties are unchecked.", "properties": {"barrier for holes": {"bar": "missed, with an error in a change of 0.63 eV, where 0.5 was allowed and predicting no change gives 1.03", "least_change_taken_as_resolved": "0.65 eV"}}, "failed": {"barrier for electrons": "an error in a change of 1.63 eV, against a bar of 0.50 and 1.60 for predicting no change"}}, "known_limit": "Against 12 measured cases on GaN and SiC, ten of this method's conduction edges were within about 0.8 eV, as often high as low. MgO's was about 3 eV too low, and that of an oxide of Al and Ti 1.5 eV too high. So a change in the barrier for electrons between insulators was no better than predicting none.", "caveats": ["By our own rule, a cell is partly crystallised if its cations' strongest Bragg peak is over half a perfect crystal's. Glassy ones have 0.15 to 0.4 of it, and some lie between.", "The hybrid's gaps of these glasses can miss those of real films by about 2 eV either way. Silica's is 9.9 eV against a measured 8.9 (Afanas'ev and Stesmans, 2000), and MgO's barriers on GaN are 2.3 eV for holes and 0.1 for electrons, against a measured 1.2 and 2.8 (Supardan and colleagues, 2019)."], "quench_ps": 14.7, "partly_crystallised": false, "density_g_cm3": 7.323, "optical_permittivity_zz": 4.694, "gap_ev": {"r2scan": 2.976, "hse06": 3.798, "dielectric_dependent_pbe0": 4.26, "dielectric_dependent_pbe0_with_vibrations": 4.109}, "cations": {"Mg": {"anions_around": 4.857, "median_bond_angstrom": 2.077}, "Ta": {"anions_around": 5.786, "median_bond_angstrom": 2.004}}, "largest_force_left_ev_angstrom": 0.048, "structure_from_learned_potential": {"lattice_angstrom": [[11.23, 0.0, 0.0], [0.0, 11.23, 0.0], [0.0, 0.0, 11.23]], "sites_fractional": [["O", 0.0283, 0.4674, 0.5216], ["Ta", 0.0051, 0.0473, 0.4929], ["Ta", 0.8726, 0.8446, 0.3585], ["Ta", 0.611, 0.444, 0.1256], ["O", 0.0301, 0.806, 0.9122], ["O", 0.6166, 0.9597, 0.5606], ["O", 0.5118, 0.7551, 0.5586], ["Ta", 0.5517, 0.1589, 0.1418], ["Mg", 0.0347, 0.1675, 0.7599], ["Ta", 0.1406, 0.8455, 0.6345], ["O", 0.6234, 0.5955, 0.2246], ["N", 0.0536, 0.8796, 0.4545], ["Ta", 0.2478, 0.2282, 0.4953], ["Ta", 0.0321, 0.5457, 0.1905], ["O", 0.9257, 0.6283, 0.0797], ["O", 0.595, 0.2922, 0.0352], ["O", 0.7909, 0.4154, 0.5737], ["O", 0.6553, 0.0999, 0.7798], ["Ta", 0.137, 0.8006, 0.2919], ["O", 0.3034, 0.8671, 0.5622], ["Ta", 0.25, 0.1393, 0.9592], ["Mg", 0.9907, 0.6344, 0.5046], ["O", 0.0811, 0.9975, 0.6592], ["O", 0.8055, 0.785, 0.2017], ["N", 0.2366, 0.8, 0.7744], ["O", 0.4818, 0.8941, 0.7731], ["O", 0.9475, 0.4175, 0.2446], ["Ta", 0.6998, 0.4809, 0.6991], ["O", 0.1318, 0.1202, 0.1148], ["Ta", 0.619, 0.7601, 0.2424], ["N", 0.2635, 0.2763, 0.327], ["O", 0.5025, 0.0131, 0.345], ["Ta", 0.6928, 0.7941, 0.565], ["N", 0.6904, 0.1508, 0.2572], ["O", 0.5863, 0.8253, 0.1002], ["N", 0.3164, 0.3355, 0.5996], ["N", 0.6917, 0.8553, 0.3797], ["Ta", 0.9676, 0.107, 0.0241], ["O", 0.1672, 0.2679, 0.8705], ["O", 0.8962, 0.1243, 0.6363], ["N", 0.8796, 0.2072, 0.9213], ["O", 0.091, 0.0704, 0.9016], ["Ta", 0.8791, 0.3799, 0.8974], ["O", 0.7111, 0.3917, 0.2566], ["O", 0.2708, 0.962, 0.9859], ["N", 0.8817, 0.968, 0.0377], ["Mg", 0.3995, 0.6485, 0.4438], ["O", 0.2668, 0.7471, 0.3832], ["O", 0.4719, 0.781, 0.3277], ["Mg", 0.8959, 0.7593, 0.7843], ["O", 0.3761, 0.1378, 0.8614], ["N", 0.6027, 0.5697, 0.9797], ["Ta", 0.8313, 0.2785, 0.2737], ["N", 0.785, 0.4345, 0.0351], ["O", 0.6846, 0.1575, 0.5194], ["N", 0.257, 0.9476, 0.2831], ["O", 0.9902, 0.8962, 0.2334], ["N", 0.5362, 0.4499, 0.6803], ["N", 0.6014, 0.0628, 0.017], ["Ta", 0.7409, 0.047, 0.6516], ["N", 0.8507, 0.0074, 0.4243], ["N", 0.1271, 0.7712, 0.114], ["O", 0.2846, 0.2877, 0.056], ["O", 0.0328, 0.4435, 0.953], ["O", 0.9204, 0.1928, 0.1664], ["Ta", 0.3724, 0.4694, 0.6887], ["Ta", 0.3358, 0.409, 0.2311], ["Ta", 0.1972, 0.4083, 0.9702], ["Ta", 0.4035, 0.7792, 0.6952], ["N", 0.8269, 0.5567, 0.8223], ["O", 0.4308, 0.495, 0.0978], ["Mg", 0.6896, 0.2054, 0.9129], ["Ta", 0.2035, 0.8174, 0.9544], ["N", 0.3157, 0.482, 0.8664], ["Ta", 0.9449, 0.3407, 0.5698], ["O", 0.8991, 0.2517, 0.4238], ["Ta", 0.3715, 0.9135, 0.3994], ["O", 0.802, 0.7735, 0.953], ["N", 0.7882, 0.8792, 0.683], ["Mg", 0.707, 0.917, 0.0173], ["O", 0.8418, 0.7254, 0.4802], ["O", 0.4628, 0.6553, 0.7952], ["Ta", 0.6662, 0.046, 0.3963], ["N", 0.0373, 0.6547, 0.3225], ["O", 0.024, 0.7275, 0.6539], ["O", 0.3228, 0.0802, 0.4795], ["O", 0.3805, 0.1158, 0.1533], ["O", 0.3382, 0.7191, 1.0], ["O", 0.9663, 0.3401, 0.7364], ["Ta", 0.7704, 0.6019, 0.973], ["O", 0.6968, 0.6455, 0.6458], ["O", 0.4922, 0.3302, 0.2218], ["O", 0.0889, 0.2132, 0.5693], ["Ta", 0.9498, 0.8112, 0.0754], ["Ta", 0.4311, 0.5913, 0.9503], ["Mg", 0.5105, 0.0349, 0.8601], ["N", 0.1881, 0.4824, 0.139], ["O", 0.3312, 0.609, 0.604], ["O", 0.7262, 0.3475, 0.8071], ["O", 0.1015, 0.108, 0.3672], ["O", 0.3679, 0.513, 0.3458], ["Ta", 0.2324, 0.1165, 0.2463]]}, "structure_after_r2scan": {"lattice_angstrom": [[11.143, -0.03, 0.01], [-0.03, 11.425, -0.144], [0.01, -0.144, 11.167]], "sites_fractional": [["O", 0.0327, 0.4704, 0.5257], ["Ta", 0.0067, 0.046, 0.4968], ["Ta", 0.8743, 0.8416, 0.3577], ["Ta", 0.6104, 0.4449, 0.1254], ["O", 0.0324, 0.8066, 0.9096], ["O", 0.618, 0.9522, 0.5604], ["O", 0.5174, 0.7462, 0.5599], ["Ta", 0.5539, 0.1622, 0.1468], ["Mg", 0.0337, 0.1704, 0.7579], ["Ta", 0.1446, 0.8486, 0.6313], ["O", 0.6211, 0.597, 0.2243], ["N", 0.0576, 0.881, 0.4557], ["Ta", 0.2462, 0.2293, 0.4951], ["Ta", 0.0284, 0.5455, 0.1868], ["O", 0.9291, 0.6319, 0.0754], ["O", 0.5983, 0.2907, 0.0388], ["O", 0.7923, 0.4157, 0.5742], ["O", 0.653, 0.0916, 0.7852], ["Ta", 0.1393, 0.8028, 0.2885], ["O", 0.3129, 0.8697, 0.5656], ["Ta", 0.2453, 0.1398, 0.9555], ["Mg", 0.996, 0.6339, 0.5008], ["O", 0.0886, 0.999, 0.6604], ["O", 0.8071, 0.7809, 0.1994], ["N", 0.2411, 0.8021, 0.7726], ["O", 0.4938, 0.882, 0.7818], ["O", 0.9463, 0.4218, 0.2501], ["Ta", 0.6978, 0.4816, 0.6986], ["O", 0.1303, 0.1204, 0.1141], ["Ta", 0.6196, 0.7599, 0.24], ["N", 0.2583, 0.2767, 0.3265], ["O", 0.5058, 0.0114, 0.3438], ["Ta", 0.6964, 0.7883, 0.5647], ["N", 0.6913, 0.1528, 0.2647], ["O", 0.5892, 0.8219, 0.0974], ["N", 0.3129, 0.3418, 0.5971], ["N", 0.6946, 0.8542, 0.3786], ["Ta", 0.9628, 0.1089, 0.025], ["O", 0.166, 0.2661, 0.8649], ["O", 0.897, 0.1137, 0.6417], ["N", 0.8725, 0.2112, 0.9281], ["O", 0.0843, 0.0737, 0.8993], ["Ta", 0.8746, 0.3793, 0.8982], ["O", 0.7089, 0.3937, 0.2579], ["O", 0.267, 0.9655, 0.9845], ["N", 0.8812, 0.9685, 0.0377], ["Mg", 0.3985, 0.6521, 0.441], ["O", 0.268, 0.7532, 0.3832], ["O", 0.4726, 0.7848, 0.3273], ["Mg", 0.8977, 0.7562, 0.7825], ["O", 0.3717, 0.1314, 0.8562], ["N", 0.6001, 0.5674, 0.9763], ["Ta", 0.8296, 0.283, 0.2771], ["N", 0.7848, 0.442, 0.0391], ["O", 0.684, 0.1488, 0.5272], ["N", 0.2577, 0.9491, 0.282], ["O", 0.9912, 0.8954, 0.2339], ["N", 0.5345, 0.4529, 0.6707], ["N", 0.5977, 0.0622, 0.0223], ["Ta", 0.74, 0.0398, 0.6555], ["N", 0.8533, 0.0046, 0.4251], ["N", 0.1284, 0.7761, 0.1105], ["O", 0.2834, 0.2864, 0.0518], ["O", 0.031, 0.4425, 0.9539], ["O", 0.9201, 0.1964, 0.1698], ["Ta", 0.37, 0.476, 0.6857], ["Ta", 0.3311, 0.4082, 0.2312], ["Ta", 0.1958, 0.4052, 0.9674], ["Ta", 0.4082, 0.7749, 0.6974], ["N", 0.8296, 0.5541, 0.8245], ["O", 0.4281, 0.493, 0.0958], ["Mg", 0.6845, 0.2074, 0.9099], ["Ta", 0.2067, 0.819, 0.9514], ["N", 0.3133, 0.4809, 0.8648], ["Ta", 0.9481, 0.3456, 0.57], ["O", 0.8967, 0.2544, 0.4266], ["Ta", 0.3724, 0.9169, 0.3999], ["O", 0.8034, 0.7727, 0.9506], ["N", 0.7895, 0.8753, 0.6834], ["Mg", 0.7051, 0.9171, 0.0122], ["O", 0.8454, 0.7236, 0.4771], ["O", 0.4579, 0.6482, 0.7942], ["Ta", 0.6699, 0.0427, 0.398], ["N", 0.0385, 0.658, 0.3182], ["O", 0.0289, 0.7306, 0.6508], ["O", 0.3243, 0.0839, 0.4781], ["O", 0.3806, 0.1197, 0.1586], ["O", 0.3395, 0.7219, 0.9999], ["O", 0.9628, 0.3381, 0.7377], ["Ta", 0.7695, 0.6037, 0.9728], ["O", 0.7049, 0.6435, 0.6482], ["O", 0.4895, 0.3344, 0.2208], ["O", 0.0863, 0.2155, 0.5724], ["Ta", 0.9498, 0.8134, 0.0723], ["Ta", 0.4279, 0.5904, 0.9527], ["Mg", 0.5055, 0.0287, 0.8645], ["N", 0.1857, 0.4802, 0.1381], ["O", 0.3282, 0.6115, 0.6012], ["O", 0.7209, 0.3499, 0.8072], ["O", 0.102, 0.1071, 0.3714], ["O", 0.3609, 0.5143, 0.3457], ["Ta", 0.2317, 0.1157, 0.2462]]}, "run_times": ["r²SCAN and HSE06 on the channel's crystal in our DFT code (4 atoms): 11 s on 16 vCPUs (Intel Xeon).", "melt, quench and vibrations of the glass with PET-MAD, 6 runs (102 atoms): 1,471 to 2,422 s each on 4 vCPUs (AMD EPYC, Intel Xeon).", "r²SCAN relaxation of the glass in our DFT code, 6 runs (102 atoms): 153 to 672 s each on 16 vCPUs (AMD EPYC, Intel Xeon).", "levels of the glass in our DFT code, once with HSE06 and twice with dielectric-dependent PBE0, 6 runs (102 atoms): 241 to 508 s each on 16 vCPUs (AMD EPYC, Intel Xeon).", "melt and quench of the insulator on the channel with PET-MAD, 10 runs (286 atoms): 893 to 1,789 s each on 16 vCPUs (AMD EPYC, Intel Xeon).", "r²SCAN relaxation of the stack in our DFT code, 10 runs (376 atoms): 402 to 567 s each on 16 vCPUs (AMD EPYC, Intel Xeon)."]}